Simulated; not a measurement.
{"formula": "Rb4TeSe", "space_group": "P4/mmm", "property": "Bader charges", "method": {"name": "r²SCAN+rVV10, with Bader's analysis of the density", "program": "our DFT code", "known_error": "In our tests on over 100 crystals, our DFT code's and VASP's mean charges of an element differed by 0.01 e in the median, and by about 0.3 e at most, in perchlorates, where our DFT code's match a calculation with all the electrons."}, "notes": ["A Bader charge is not an oxidation state: in a salt it's usually smaller, and in an alloy it also counts how the atoms share the space.", "Our own script averages the atoms' charges, and gives any maximum of the density on a bond between two like atoms of a non-metal or metalloid to those atoms.", "The values leave out spin–orbit coupling.", "The remaining notes are on the crystal's structure and ground state.", "The gap in r²SCAN+rVV10 is typically 20 to 30% too narrow, by our tests.", "With spin–orbit coupling a gap in r²SCAN+rVV10 is usually too narrow, so it needn't be nearer the real one than the gap without."], "values": {"mean_charges_e": {"Rb": 0.76, "Te": -1.5, "Se": -1.54}, "mean_basin_volumes_Å3": {"Rb": 32.5, "Te": 67.6, "Se": 55.6}}, "structure": {"cell": {"a": 5.806, "c": 8.261}, "sites": [["Rb", "4i", 0, 0.5, 0.2628], ["Te", "1a", 0, 0, 0], ["Se", "1d", 0.5, 0.5, 0.5]], "relaxed_in": "r²SCAN+rVV10", "starting_structure": "a calculated one from the Open Quantum Materials Database"}, "ground_state": {"method": "r²SCAN+rVV10", "program": "our DFT code", "energy_above_hull_meV_per_atom": 13, "magnetic_order": "none"}, "repeats": [{"of": "Bader's analysis", "report": ["The program critic2 divided VASP's r²SCAN+rVV10 density of our DFT code's structure among the atoms by Bader's method.", "Bader charges, in e, as each element's mean: Rb +0.76, Te −1.50 and Se −1.53."]}], "notes_on_the_results": {"notes": ["The basins leave out 9% of the cell, where the density is under 0.001 electrons per bohr³."]}, "run_times": {"this_property": ["Our DFT code, r²SCAN+rVV10 single point with Bader charges (6 atoms, 150 k-points): 7 s on 4 vCPUs (AMD EPYC)."]}}